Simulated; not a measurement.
{"formula": "ZnBeSe2", "space_group": "P3m1", "property": "effective masses", "method": {"name": "r²SCAN without spin–orbit coupling or phonons, as the bare bands' conductivity masses, averaged over each edge's carriers at 300 K", "program": "The DFT code and BoltzTraP2 26.3.1", "known_error": "In our tests against HSE06 with spin–orbit coupling, r²SCAN's mean masses were 8% off for the electrons of 12 semiconductors and 13% off for the holes of nine, which were mostly too light."}, "notes": ["A carrier's mass is the harmonic mean over directions.", "The distance to the next band is the least at one k-point, among the states within 0.1 eV of the edge.", "Spin–orbit coupling splits a degenerate valence top, and can make the holes' density-of-states mass lighter.", "The remaining notes are on the crystal's structure and ground state.", "The gap in r²SCAN is typically 20 to 30% too narrow, by our tests."], "structure": {"cell": {"a": 3.819, "c": 6.321}, "sites": [["Zn", "1a", 0, 0, 0], ["Be", "1b", "1/3", "2/3", 0.496], ["Se", "1a", 0, 0, 0.3854], ["Se", "1b", "1/3", "2/3", 0.8489]], "relaxed_in": "r²SCAN", "starting_structure": "a calculated one from the Alexandria database"}, "values": {"electron_mass_mₑ": 0.2, "electron_masses_by_direction_mₑ": {"in the ab plane": 0.22, "along c": 0.18}, "electron_density_of_states_mass_mₑ": 0.2, "effective_density_of_conduction_states_at_300_K_per_cm3": 2.2e+18, "conduction_bottom_at": "Γ", "distance_to_the_next_conduction_band_eV": 0.68, "hole_mass_mₑ": 0.89, "hole_masses_by_direction_mₑ": {"in the ab plane": 0.73, "along c": 1.6}, "hole_density_of_states_mass_mₑ": 1.5, "effective_density_of_valence_states_at_300_K_per_cm3": 4.6e+19, "valence_top_at": "Γ", "distance_to_the_next_valence_band_eV": 0.0}, "ground_state": {"method": "r²SCAN", "program": "dft", "energy_above_hull_meV_per_atom": 48, "magnetic_order": "none"}, "notes_on_the_results": {"notes": ["Two bands meet at the valence top, to within 5 meV."]}, "run_times": {"this_property": ["r²SCAN single point with band energies, 5 runs (4 atoms, 144 k-points): from 7 s (bands at 94 k-points) to 11 s (bands at 320 k-points) on 4 vCPUs (AMD EPYC), summing to 45 s.", "BoltzTraP2, band interpolation and Boltzmann transport (4 atoms, 4 bands, 514 irreducible k-points): 12 s on 4 vCPUs (AMD EPYC).", "Together these used 3.8 vCPU-minutes."]}}